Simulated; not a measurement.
{"formula": "NiTe6O13", "space_group": "R-3", "property": "electric field gradients and quadrupole couplings", "method": {"name": "r²SCAN+U (U = 2.4 eV on Ni)", "program": "our DFT code", "known_error": "In our tests on 74 crystals, none a known magnet or with a U, 83 quadrupole couplings lay typically 10% from the measured ones, but small ones can be far off, and in four salts with nearly degenerate d orbitals Fe's Mössbauer splittings were mostly 1.6 to 3 times too large."}, "notes": ["The gradients are for atoms at rest. Vzz is the tensor's principal value of largest size. A coupling is the size of eQVzz/h, for the isotope's tabulated quadrupole moment Q (Stone, IAEA, INDC(NDS)-0833, 2021). A site's number counts its element's sites in the structure's order.", "Spin–orbit coupling is left out, which can move the gradients at and beside Te. In our tests it moved some heavy elements' by next to nothing, and Bi's in Bi₂Se₃ by over half.", "The gradient at Ni is less sure than the known error says. In our repeats of gradients over 0.3 × 10²¹ V/m² that passed our other checks, our DFT code's and VASP's sizes differed by over a quarter at 17 of 48 sites of Ni and 12 of 44 of Ir, against 4% of all others.", "The gradients are those of the magnetic state, whose order, uneven filling of the orbitals or slight distortion can give a site a gradient or an asymmetry that the structure's symmetry forbids. Where it makes a site's atoms differ, the largest is given. An NQR line leaves out the hyperfine field of that order, which would split it.", "The remaining notes are on the crystal's structure and ground state.", "In our tests on oxides of divalent Mn or Ni, the gap in r²SCAN with a U was mostly too narrow, by up to 1.8 eV.", "r²SCAN+U can choose the wrong magnetic order, or give one to a crystal that really has none."], "caution": "Some of these results are doubtful; see the notes after them.", "values": {"sites": {"Ni": {"Vzz_1e21_V_per_m2": 0.95, "asymmetry": 0.0, "isotope": "61Ni", "quadrupole_coupling_size_MHz": 3.71, "highest_NQR_line_MHz": 1.85}, "Te1": {"Vzz_1e21_V_per_m2": -55.6, "asymmetry": 0.28}, "Te2": {"Vzz_1e21_V_per_m2": -50.1, "asymmetry": 0.55}, "O1": {"Vzz_1e21_V_per_m2": -11.1, "asymmetry": 0.0, "Vzz_axis": "along c", "isotope": "17O", "quadrupole_coupling_size_MHz": 6.85, "highest_NQR_line_MHz": 2.05}, "O2": {"Vzz_1e21_V_per_m2": 11.9, "asymmetry": 0.36, "Vzz_axis": "towards a neighbouring Te", "isotope": "17O", "quadrupole_coupling_size_MHz": 7.39, "highest_NQR_line_MHz": 2.16}, "O3": {"Vzz_1e21_V_per_m2": 11.8, "asymmetry": 0.34, "Vzz_axis": "towards a neighbouring Te", "isotope": "17O", "quadrupole_coupling_size_MHz": 7.31, "highest_NQR_line_MHz": 2.15}, "O4": {"Vzz_1e21_V_per_m2": 12.3, "asymmetry": 0.46, "Vzz_axis": "at right angles to c", "isotope": "17O", "quadrupole_coupling_size_MHz": 7.6, "highest_NQR_line_MHz": 2.19}, "O5": {"Vzz_1e21_V_per_m2": 9.11, "asymmetry": 0.93, "Vzz_axis": "at 15° to its shortest bond (to Te)", "isotope": "17O", "quadrupole_coupling_size_MHz": 5.64, "highest_NQR_line_MHz": 1.51}}}, "structure": {"cell": {"a": 10.181, "c": 19.047}, "sites": [["Ni", "6c", 0, 0, 0.243], ["Te", "18f", 0.0637, 0.2331, 0.9089], ["Te", "18f", 0.0829, 0.238, 0.4047], ["O", "6c", 0, 0, 0.4127], ["O", "18f", 0.0028, 0.2528, 0.5523], ["O", "18f", 0.0551, 0.1936, 0.8127], ["O", "18f", 0.0554, 0.1833, 0.0698], ["O", "18f", 0.0932, 0.8894, 0.3066]], "relaxed_in": "r²SCAN+U (U = 2.4 eV on Ni)", "starting_structure": "a measured one from the Crystallography Open Database"}, "ground_state": {"method": "r²SCAN+U", "program": "our DFT code", "energy_above_hull_meV_per_atom": 7, "magnetic_order": "antiferromagnetic"}, "notes_on_the_results": {"notes": ["By Löwdin's projections, O2's p orbital along the axis of Vzz holds 1.45 electrons, and the two across it 1.80 each on average; O3's p orbital along the axis of Vzz holds 1.48 electrons, and the two across it 1.80 each on average; O4's p orbital along the axis of Vzz holds 1.46 electrons, and the two across it 1.82 each on average. These counts move charge from anions to cations, so they compare only between sites with like neighbours, and to about 0.03 electron. In our tests such counts followed large changes of a gradient, but not always those of about 10%.", "Where the asymmetry is near 1, Vzz's sign and axis say little."]}, "run_times": {"this_property": ["Our DFT code, r²SCAN+U single point with electric field gradients (40 atoms, 80 k-points, spin-polarised): 1.7 min on 16 vCPUs (AMD EPYC).", "Our DFT code, r²SCAN+U single point (40 atoms, 80 k-points, spin-polarised): 2.1 min on 16 vCPUs (AMD EPYC).", "Together these used 62 vCPU-minutes."]}}